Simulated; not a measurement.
{"formula": "W11MoO36", "space_group": "Pmmm", "property": "elastic stiffness", "method": {"name": "r²SCAN, from the stresses under small strains with the atoms relaxed, at 0 K", "program": "dft", "known_error": "In our tests of r²SCAN on semiconductors and insulators without moments, the bulk modulus was typically 6% from the measured one (167 crystals), and the shear modulus 4%, mostly too high (57)."}, "notes": ["The values leave out spin–orbit coupling."], "caution": "Some of these results are doubtful; see the notes after them.", "values": {"bulk_modulus_GPa": null, "shear_modulus_GPa": null, "young_modulus_GPa": null, "poisson_ratio": null, "elastically_stable": null, "elastic_constants_GPa": null, "density_g_per_cm3": 6.24}, "structure": {"cell": {"a": 3.796, "b": 7.382, "c": 25.565}, "sites": [["W", "1a", 0, 0, 0], ["W", "2r", 0, 0.5, 0.2501], ["W", "4u", 0, 0.2501, 0.3751], ["W", "4u", 0, 0.25, 0.125], ["Mo", "1c", 0, 0, 0.5], ["O", "1b", 0.5, 0, 0], ["O", "1d", 0.5, 0, 0.5], ["O", "2q", 0, 0, 0.1429], ["O", "2q", 0, 0, 0.3572], ["O", "2r", 0, 0.5, 0.1071], ["O", "2r", 0, 0.5, 0.3931], ["O", "2t", 0.5, 0.5, 0.2501], ["O", "4u", 0, 0.1779, 0.4464], ["O", "4u", 0, 0.1787, 0.0536], ["O", "4u", 0, 0.3214, 0.1965], ["O", "4u", 0, 0.3212, 0.3036], ["O", "4v", 0.5, 0.2501, 0.3752], ["O", "4v", 0.5, 0.25, 0.125]], "relaxed_in": "r²SCAN", "starting_structure": "a calculated one from the Materials Project"}, "ground_state": {"method": "r²SCAN", "program": "dft", "energy_above_hull_meV_per_atom": 53, "magnetic_order": "none"}, "notes_on_the_results": {"notes": ["A strain of about 1% moves atoms by up to 0.33 Å, too far for the stresses to be taken as linear in it, so there are no reliable elastic constants. The crystal is very soft along that motion, or unstable. Atoms of the site W3, counting that element's sites in the structure's order, move furthest, one of them roughly along [021], under the strain ε₁ = −1%, ε₄ = −1.5% (x along a and y in the plane of a and b).", "A linear fit to the stresses all the same gives, in GPa, C₁₁ = 520, C₁₂ = 47.2, C₁₃ = 45.5, C₂₂ = 404, C₂₃ = 94.8, C₃₃ = 401, C₄₄ = 142, C₅₅ = 64.1, C₆₆ = 64.6 (atoms relaxed under strains of about 1%, x along a and y in the plane of a and b). Hill's mean of those gives a bulk modulus of 189 GPa and a shear modulus of 116 GPa. These numbers may be far off, and don't count as results.", "The remaining notes are on the crystal's structure and ground state.", "At its size, the gap in r²SCAN is typically 20 to 40% too narrow, by our tests, and can be under half the real one."]}, "run_times": {"this_property": ["r²SCAN relaxation in a fixed cell for the elastic constants, 4 runs (48 atoms, 72 k-points): from 5 s (4 steps) to 11 s (17 steps) on one H100 GPU, summing to 33 s.", "r²SCAN relaxation in a fixed cell for the elastic constants, 2 runs (48 atoms, 72 k-points, 4 steps): 69 to 88 s each on 16 vCPUs (AMD EPYC).", "Together these used 42 vCPU-minutes and 33 s of an H100."]}}